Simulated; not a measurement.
{"formula": "Bi3ScS6", "space_group": "R-3", "property": "Raman spectrum", "method": {"name": "harmonic modes at Γ, from force constants by displacements in r²SCAN+rVV10, and Born charges and Raman tensors by perturbation theory in r²SCAN, with Placzek's formula for a powder's areas at 532 nm and 300 K, off resonance", "program": "The DFT code, with our own scripts for the modes, their symmetries and their areas", "known_error": "In our tests on 40 insulators, half of 110 measured Raman lines were met within 1.4%, and nine in ten within 7%; the line of largest area was the one that is measured strongest in 8 of 10 crystals (whose spectra we took from memory), and no efficiency was set against a measured one."}, "notes": ["Strongest means of largest area. Widths aren't calculated, and a narrow line may stand taller.", "Only a few kinds of bond are examined in naming a mode's motion, so it may also stretch others.", "The vibrations are calculated without spin–orbit coupling, which can shift them with such heavy atoms.", "The remaining notes are on the crystal's structure and ground state.", "Without spin–orbit coupling, the gap in r²SCAN+rVV10 of a compound of Pb, Bi or Po can be far wider than the real one, as it is in PbTe and Bi₂Te₃.", "With spin–orbit coupling a gap in r²SCAN+rVV10 is usually too narrow, so it needn't be nearer the real one than the gap without."], "caution": "Some of these results are doubtful; see the notes after them.", "structure": {"cell": {"a": 11.742, "c": 13.084}, "sites": [["Bi", "18f", 0.0562, 0.2656, 0.1986], ["Sc", "3a", 0, 0, 0], ["Sc", "3b", 0, 0, 0.5], ["S", "18f", 0.0297, 0.1985, 0.3957], ["S", "18f", 0.0323, 0.1896, 0.8828]], "relaxed_in": "r²SCAN+rVV10", "starting_structure": "a calculated one from the Alexandria database"}, "values": {"lines_allowed_by_symmetry": 18, "strongest_line_cm-1": 58, "strongest_line_percent_of_area": 31, "strongest_line_efficiency_1e-9_per_cm_per_sr": 7400, "total_efficiency_1e-9_per_cm_per_sr": 24000, "lines": [{"frequency_cm-1": 46, "symmetry": "Ag", "area_percent_of_strongest": null, "kinetic_energy_and_motion": "Bi 97%"}, {"frequency_cm-1": 47, "symmetry": "Eg", "area_percent_of_strongest": null, "kinetic_energy_and_motion": "Bi 99%"}, {"frequency_cm-1": 58, "symmetry": "Ag", "area_percent_of_strongest": 100, "kinetic_energy_and_motion": "Bi 97%"}, {"frequency_cm-1": 83, "symmetry": "Eg", "area_percent_of_strongest": 19, "kinetic_energy_and_motion": "Bi 89%"}, {"frequency_cm-1": 92, "symmetry": "Ag", "area_percent_of_strongest": 9, "kinetic_energy_and_motion": "Bi 92%"}, {"frequency_cm-1": 102, "symmetry": "Eg", "area_percent_of_strongest": 6, "kinetic_energy_and_motion": "Bi 94%"}, {"frequency_cm-1": 133, "symmetry": "Eg", "area_percent_of_strongest": 14, "kinetic_energy_and_motion": "S 91%"}, {"frequency_cm-1": 135, "symmetry": "Ag", "area_percent_of_strongest": 30, "kinetic_energy_and_motion": "S 96%; stretches Bi–S"}, {"frequency_cm-1": 165, "symmetry": "Eg", "area_percent_of_strongest": 48, "kinetic_energy_and_motion": "S 99%"}, {"frequency_cm-1": 175, "symmetry": "Ag", "area_percent_of_strongest": 2, "kinetic_energy_and_motion": "S 97%; stretches Bi–S"}, {"frequency_cm-1": 183, "symmetry": "Eg", "area_percent_of_strongest": 23, "kinetic_energy_and_motion": "S 99%; stretches Bi–S"}, {"frequency_cm-1": 193, "symmetry": "Ag", "area_percent_of_strongest": 8, "kinetic_energy_and_motion": "S 96%; stretches Bi–S"}, {"frequency_cm-1": 224, "symmetry": "Eg", "area_percent_of_strongest": 17, "kinetic_energy_and_motion": "S 98%; stretches Bi–S"}, {"frequency_cm-1": 231, "symmetry": "Ag", "area_percent_of_strongest": 13, "kinetic_energy_and_motion": "S 98%; stretches Bi–S"}, {"frequency_cm-1": 272, "symmetry": "Eg", "area_percent_of_strongest": 6, "kinetic_energy_and_motion": "S 98%; stretches Bi–S"}, {"frequency_cm-1": 304, "symmetry": "Eg", "area_percent_of_strongest": 8, "kinetic_energy_and_motion": "S 98%; stretches Bi–S"}, {"frequency_cm-1": 311, "symmetry": "Ag", "area_percent_of_strongest": 1, "kinetic_energy_and_motion": "S 100%; stretches Bi–S and Sc–S"}, {"frequency_cm-1": 333, "symmetry": "Ag", "area_percent_of_strongest": 15, "kinetic_energy_and_motion": "S 99%"}], "optical_modes_by_where_symmetry_allows_them": {"Raman": "9Ag + 9Eg", "infrared": "10Au + 10Eu"}, "mean_electronic_permittivity": 9.5}, "ground_state": {"method": "r²SCAN+rVV10", "program": "dft", "energy_above_hull_meV_per_atom": 62, "magnetic_order": "none"}, "notes_on_the_results": {"notes": ["Its lines under 50 cm⁻¹ aren't counted among the strongest, in the shares or in the efficiencies. They lie close to the laser's own line, and their areas go nearly as the inverse square of an unsure frequency. As calculated, and in percent of the strongest line above 50 cm⁻¹, those areas are 25 at 46 and 66 at 47 cm⁻¹.", "In the vibration at 58 cm⁻¹, with the largest move of an atom taken as 0.1 Å, the first-order changes of length include −0.05 to +0.06 Å for Bi–S (2.67 to 2.99 Å long, and changing most at 2.99).", "For the three strongest lines above 50 cm⁻¹, the sites with at least 15% of the kinetic energy are: Bi (97%) in the Ag line at 58 cm⁻¹; S1 (72%) and S2 (27%) in the Eg line at 165 cm⁻¹; S1 (91%) in the Ag line at 135 cm⁻¹. An element's sites are numbered in the structure's order.", "With a least direct gap of only 1.95 eV in r²SCAN+rVV10, the Raman strengths are rough, and in our test a gap of 1.2 eV gave ZnO the wrong strongest line. They grow fast as a gap narrows, so any error in the gap shows in them, and a laser of 2.33 eV that is near the real gap, or above it, gives other strengths, by resonance.", "A separate calculation of its harmonic spectrum, by frozen waves, found no imaginary mode at its own wavevectors."]}, "run_times": {"this_property": ["r²SCAN+rVV10 finite-difference Γ-point phonons with their ground state (20 atoms, 32 k-points): 8 s on one H100 GPU.", "r²SCAN DFPT permittivity and Born charges with their ground state (20 atoms, 32 k-points, further k-points of its own for the field's response): 47 s on 16 vCPUs (AMD EPYC).", "r²SCAN DFPT Raman tensors and χ⁽²⁾ with their ground state (20 atoms, 3×3×3 k-mesh, further k-points of its own for the field's response): 4.5 min on 16 vCPUs (AMD EPYC).", "Together these used 84 vCPU-minutes and 8 s of an H100."]}}